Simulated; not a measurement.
{"material": "amorphous La₀.₇Be₀.₃O₁.₃₅ on 4H-SiC", "family": "amorphous insulators on GaN and silicon carbide", "design": {"channel": "4H-SiC", "host": "La", "guest": "Be", "share": 0.3, "nitrogen": 0}, "what": "one periodic stack of amorphous La₀.₇Be₀.₃O₁.₃₅ and 4H-SiC(0001), with two interfaces", "formula": "Be12La28C120H24O66Si120", "method": "Quenched from the melt with the learned potential PET-MAD, and partly relaxed in r²SCAN with the channel's inner planes held. The barriers use this stack's line-up, HSE06 edges for the channel, and dielectric-dependent PBE0 edges for the vibrating glass. The channel is two mirrored halves, whose backs are capped with hydrogen and face each other across a gap.", "check_against_measurements": {"summary": "Barriers for holes were compared with 18 photoemission values from three groups, mostly of simple oxides on GaN. A change of insulator within one group's values was 0.63 eV off, against 1.03 eV for predicting no change, but among the metal oxides alone it was hardly better than predicting no change. Barriers for electrons failed the same check (1.6 eV off, no better than no change), and oxynitrides, the interface's own dipole and the other properties are unchecked.", "properties": {"barrier for holes": {"bar": "missed, with an error in a change of 0.63 eV, where 0.5 was allowed and predicting no change gives 1.03", "least_change_taken_as_resolved": "0.65 eV"}}, "failed": {"barrier for electrons": "an error in a change of 1.63 eV, against a bar of 0.50 and 1.60 for predicting no change"}}, "known_limit": "Against 12 measured cases on GaN and SiC, ten of this method's conduction edges were within about 0.8 eV, as often high as low. MgO's was about 3 eV too low, and that of an oxide of Al and Ti 1.5 eV too high. So a change in the barrier for electrons between insulators was no better than predicting none.", "caveats": ["By our own rule, a cell is partly crystallised if its cations' strongest Bragg peak is over half a perfect crystal's. Glassy ones have 0.15 to 0.4 of it, and some lie between.", "The hybrid's gaps of these glasses can miss those of real films by about 2 eV either way. Silica's is 9.9 eV against a measured 8.9 (Afanas'ev and Stesmans, 2000), and MgO's barriers on GaN are 2.3 eV for holes and 0.1 for electrons, against a measured 1.2 and 2.8 (Supardan and colleagues, 2019)."], "quench_ps": 13.8, "partly_crystallised": false, "strongest_bragg_peak_of_the_cations": 0.175, "barriers_ev": {"electrons": 0.863, "holes": 1.669}, "r2scan_gap_at_one_k_point_ev": 1.025, "largest_force_left_ev_angstrom": 0.305, "structure_from_learned_potential": {"lattice_angstrom": [[9.228, 5.328, 0.0], [-9.228, 5.328, 0.0], [0.0, 0.0, 45.323]], "sites_fractional": [["Si", 0.001, 0.503, 0.6027], ["Si", 0.1677, 0.8285, 0.6053], ["Si", 0.0004, 0.9983, 0.6051], ["Si", 0.1618, 0.3324, 0.6059], ["Si", 0.3316, 0.6644, 0.6036], ["Si", 0.3336, 0.1625, 0.6082], ["Si", 0.4992, 0.4992, 0.6071], ["Si", 0.6688, 0.8335, 0.6038], ["Si", 0.5046, 0.9965, 0.6042], ["Si", 0.6683, 0.3318, 0.6063], ["Si", 0.8346, 0.6701, 0.6027], ["Si", 0.8338, 0.1649, 0.6026], ["C", 0.1677, 0.6665, 0.5892], ["C", 0.3355, 0.9982, 0.5927], ["C", 0.1682, 0.1663, 0.5929], ["C", 0.3324, 0.4969, 0.5918], ["C", 0.5012, 0.8302, 0.5905], ["C", 0.4996, 0.3312, 0.5933], ["C", 0.664, 0.665, 0.5908], ["C", 0.8351, 0.9985, 0.59], ["C", 0.6667, 0.1664, 0.5905], ["C", 0.8315, 0.4997, 0.591], ["C", 0.0045, 0.8347, 0.5905], ["C", 0.9986, 0.3336, 0.5903], ["Si", 0.1669, 0.667, 0.5484], ["Si", 0.3336, 0.0, 0.5498], ["Si", 0.1673, 0.1667, 0.55], ["Si", 0.3332, 0.4991, 0.5496], ["Si", 0.5002, 0.8328, 0.5488], ["Si", 0.4995, 0.3327, 0.5503], ["Si", 0.6654, 0.6661, 0.5491], ["Si", 0.8337, 0.9994, 0.5486], ["Si", 0.6663, 0.167, 0.549], ["Si", 0.8324, 0.4995, 0.549], ["Si", 0.0013, 0.8339, 0.549], ["Si", 0.0001, 0.3334, 0.5488], ["C", 0.1667, 0.5, 0.5353], ["C", 0.3333, 0.8333, 0.5353], ["C", 0.1667, 1.0, 0.5353], ["C", 0.3333, 0.3333, 0.5353], ["C", 0.5, 0.6667, 0.5353], ["C", 0.5, 0.1667, 0.5353], ["C", 0.6667, 0.5, 0.5353], ["C", 0.8333, 0.8333, 0.5353], ["C", 0.6667, 1.0, 0.5353], ["C", 0.8333, 0.3333, 0.5353], ["C", 0.0, 0.6667, 0.5353], ["C", 0.0, 0.1667, 0.5353], ["Si", 0.1667, 0.5, 0.4935], ["Si", 0.3333, 0.8333, 0.4935], ["Si", 0.1667, 1.0, 0.4935], ["Si", 0.3333, 0.3333, 0.4935], ["Si", 0.5, 0.6667, 0.4935], ["Si", 0.5, 0.1667, 0.4935], ["Si", 0.6667, 0.5, 0.4935], ["Si", 0.8333, 0.8333, 0.4935], ["Si", 0.6667, 1.0, 0.4935], ["Si", 0.8333, 0.3333, 0.4935], ["Si", 0.0, 0.6667, 0.4935], ["Si", 0.0, 0.1667, 0.4935], ["C", 0.1667, 0.6667, 0.4796], ["C", 0.3333, 0.0, 0.4796], ["C", 0.1667, 0.1667, 0.4796], ["C", 0.3333, 0.5, 0.4796], ["C", 0.5, 0.8333, 0.4796], ["C", 0.5, 0.3333, 0.4796], ["C", 0.6667, 0.6667, 0.4796], ["C", 0.8333, 0.0, 0.4796], ["C", 0.6667, 0.1667, 0.4796], ["C", 0.8333, 0.5, 0.4796], ["C", 0.0, 0.8333, 0.4796], ["C", 0.0, 0.3333, 0.4796], ["Si", 0.1667, 0.6667, 0.438], ["Si", 0.3333, 0.0, 0.438], ["Si", 0.1667, 0.1667, 0.438], ["Si", 0.3333, 0.5, 0.438], ["Si", 0.5, 0.8333, 0.438], ["Si", 0.5, 0.3333, 0.438], ["Si", 0.6667, 0.6667, 0.438], ["Si", 0.8333, 0.0, 0.438], ["Si", 0.6667, 0.1667, 0.438], ["Si", 0.8333, 0.5, 0.438], ["Si", 0.0, 0.8333, 0.438], ["Si", 0.0, 0.3333, 0.438], ["C", 1.0, 0.5, 0.4242], ["C", 0.1667, 0.8333, 0.4242], ["C", 0.0, 0.0, 0.4242], ["C", 0.1667, 0.3333, 0.4242], ["C", 0.3333, 0.6667, 0.4242], ["C", 0.3333, 0.1667, 0.4242], ["C", 0.5, 0.5, 0.4242], ["C", 0.6667, 0.8333, 0.4242], ["C", 0.5, 1.0, 0.4242], ["C", 0.6667, 0.3333, 0.4242], ["C", 0.8333, 0.6667, 0.4242], ["C", 0.8333, 0.1667, 0.4242], ["Si", 1.0, 0.5, 0.3824], ["Si", 0.1667, 0.8333, 0.3824], ["Si", 0.0, 0.0, 0.3824], ["Si", 0.1667, 0.3333, 0.3824], ["Si", 0.3333, 0.6667, 0.3824], ["Si", 0.3333, 0.1667, 0.3824], ["Si", 0.5, 0.5, 0.3824], ["Si", 0.6667, 0.8333, 0.3824], ["Si", 0.5, 1.0, 0.3824], ["Si", 0.6667, 0.3333, 0.3824], ["Si", 0.8333, 0.6667, 0.3824], ["Si", 0.8333, 0.1667, 0.3824], ["C", 0.1667, 0.6667, 0.3685], ["C", 0.3333, 0.0, 0.3685], ["C", 0.1667, 0.1667, 0.3685], ["C", 0.3333, 0.5, 0.3685], ["C", 0.5, 0.8333, 0.3685], ["C", 0.5, 0.3333, 0.3685], ["C", 0.6667, 0.6667, 0.3685], ["C", 0.8333, 0.0, 0.3685], ["C", 0.6667, 0.1667, 0.3685], ["C", 0.8333, 0.5, 0.3685], ["C", 0.0, 0.8333, 0.3685], ["C", 0.0, 0.3333, 0.3685], ["H", 0.1667, 0.6667, 0.3449], ["H", 0.3333, 0.0, 0.3449], ["H", 0.1667, 0.1667, 0.3449], ["H", 0.3333, 0.5, 0.3449], ["H", 0.5, 0.8333, 0.3449], ["H", 0.5, 0.3333, 0.3449], ["H", 0.6667, 0.6667, 0.3449], ["H", 0.8333, 0.0, 0.3449], ["H", 0.6667, 0.1667, 0.3449], ["H", 0.8333, 0.5, 0.3449], ["H", 0.0, 0.8333, 0.3449], ["H", 0.0, 0.3333, 0.3449], ["Si", 0.9938, 0.5009, 0.9976], ["Si", 0.1637, 0.8312, 0.0049], ["Si", 0.0055, 0.0009, 0.0], ["Si", 0.1678, 0.3372, 0.9982], ["Si", 0.3353, 0.6644, 0.999], ["Si", 0.3336, 0.1736, 0.0022], ["Si", 0.4966, 0.4986, 0.0009], ["Si", 0.6688, 0.8348, 0.9986], ["Si", 0.5005, 0.9992, 0.9987], ["Si", 0.6605, 0.3343, 0.002], ["Si", 0.8281, 0.6633, 0.9989], ["Si", 0.833, 0.168, 0.9994], ["C", 0.166, 0.6635, 0.0128], ["C", 0.3334, 0.0019, 0.0137], ["C", 0.1657, 0.1699, 0.0143], ["C", 0.3324, 0.5003, 0.0145], ["C", 0.5002, 0.8334, 0.0131], ["C", 0.4981, 0.3358, 0.0163], ["C", 0.665, 0.6668, 0.0132], ["C", 0.8357, 0.0011, 0.0131], ["C", 0.6649, 0.1665, 0.0135], ["C", 0.8312, 0.5001, 0.014], ["C", 0.9955, 0.8298, 0.0143], ["C", 0.9997, 0.3366, 0.0123], ["Si", 0.1664, 0.6654, 0.0554], ["Si", 0.3336, 0.0002, 0.0558], ["Si", 0.1662, 0.1679, 0.0556], ["Si", 0.3331, 0.4999, 0.0556], ["Si", 0.5004, 0.8332, 0.055], ["Si", 0.4997, 0.3342, 0.0567], ["Si", 0.6663, 0.6667, 0.0552], ["Si", 0.8337, 0.0003, 0.055], ["Si", 0.6664, 0.1662, 0.0553], ["Si", 0.8333, 0.5001, 0.0555], ["Si", 0.9988, 0.8325, 0.056], ["Si", 0.0001, 0.3342, 0.0547], ["C", 0.1667, 0.5, 0.0693], ["C", 0.3333, 0.8333, 0.0693], ["C", 0.1667, 1.0, 0.0693], ["C", 0.3333, 0.3333, 0.0693], ["C", 0.5, 0.6667, 0.0693], ["C", 0.5, 0.1667, 0.0693], ["C", 0.6667, 0.5, 0.0693], ["C", 0.8333, 0.8333, 0.0693], ["C", 0.6667, 1.0, 0.0693], ["C", 0.8333, 0.3333, 0.0693], ["C", 0.0, 0.6667, 0.0693], ["C", 0.0, 0.1667, 0.0693], ["Si", 0.1667, 0.5, 0.1111], ["Si", 0.3333, 0.8333, 0.1111], ["Si", 0.1667, 1.0, 0.1111], ["Si", 0.3333, 0.3333, 0.1111], ["Si", 0.5, 0.6667, 0.1111], ["Si", 0.5, 0.1667, 0.1111], ["Si", 0.6667, 0.5, 0.1111], ["Si", 0.8333, 0.8333, 0.1111], ["Si", 0.6667, 1.0, 0.1111], ["Si", 0.8333, 0.3333, 0.1111], ["Si", 0.0, 0.6667, 0.1111], ["Si", 0.0, 0.1667, 0.1111], ["C", 0.1667, 0.6667, 0.125], ["C", 0.3333, 0.0, 0.125], ["C", 0.1667, 0.1667, 0.125], ["C", 0.3333, 0.5, 0.125], ["C", 0.5, 0.8333, 0.125], ["C", 0.5, 0.3333, 0.125], ["C", 0.6667, 0.6667, 0.125], ["C", 0.8333, 0.0, 0.125], ["C", 0.6667, 0.1667, 0.125], ["C", 0.8333, 0.5, 0.125], ["C", 0.0, 0.8333, 0.125], ["C", 0.0, 0.3333, 0.125], ["Si", 0.1667, 0.6667, 0.1667], ["Si", 0.3333, 0.0, 0.1667], ["Si", 0.1667, 0.1667, 0.1667], ["Si", 0.3333, 0.5, 0.1667], ["Si", 0.5, 0.8333, 0.1667], ["Si", 0.5, 0.3333, 0.1667], ["Si", 0.6667, 0.6667, 0.1667], ["Si", 0.8333, 0.0, 0.1667], ["Si", 0.6667, 0.1667, 0.1667], ["Si", 0.8333, 0.5, 0.1667], ["Si", 0.0, 0.8333, 0.1667], ["Si", 0.0, 0.3333, 0.1667], ["C", 1.0, 0.5, 0.1804], ["C", 0.1667, 0.8333, 0.1804], ["C", 0.0, 0.0, 0.1804], ["C", 0.1667, 0.3333, 0.1804], ["C", 0.3333, 0.6667, 0.1804], ["C", 0.3333, 0.1667, 0.1804], ["C", 0.5, 0.5, 0.1804], ["C", 0.6667, 0.8333, 0.1804], ["C", 0.5, 1.0, 0.1804], ["C", 0.6667, 0.3333, 0.1804], ["C", 0.8333, 0.6667, 0.1804], ["C", 0.8333, 0.1667, 0.1804], ["Si", 1.0, 0.5, 0.2222], ["Si", 0.1667, 0.8333, 0.2222], ["Si", 0.0, 0.0, 0.2222], ["Si", 0.1667, 0.3333, 0.2222], ["Si", 0.3333, 0.6667, 0.2222], ["Si", 0.3333, 0.1667, 0.2222], ["Si", 0.5, 0.5, 0.2222], ["Si", 0.6667, 0.8333, 0.2222], ["Si", 0.5, 1.0, 0.2222], ["Si", 0.6667, 0.3333, 0.2222], ["Si", 0.8333, 0.6667, 0.2222], ["Si", 0.8333, 0.1667, 0.2222], ["C", 0.1667, 0.6667, 0.2361], ["C", 0.3333, 0.0, 0.2361], ["C", 0.1667, 0.1667, 0.2361], ["C", 0.3333, 0.5, 0.2361], ["C", 0.5, 0.8333, 0.2361], ["C", 0.5, 0.3333, 0.2361], ["C", 0.6667, 0.6667, 0.2361], ["C", 0.8333, 0.0, 0.2361], ["C", 0.6667, 0.1667, 0.2361], ["C", 0.8333, 0.5, 0.2361], ["C", 0.0, 0.8333, 0.2361], ["C", 0.0, 0.3333, 0.2361], ["H", 0.1667, 0.6667, 0.2597], ["H", 0.3333, 0.0, 0.2597], ["H", 0.1667, 0.1667, 0.2597], ["H", 0.3333, 0.5, 0.2597], ["H", 0.5, 0.8333, 0.2597], ["H", 0.5, 0.3333, 0.2597], ["H", 0.6667, 0.6667, 0.2597], ["H", 0.8333, 0.0, 0.2597], ["H", 0.6667, 0.1667, 0.2597], ["H", 0.8333, 0.5, 0.2597], ["H", 0.0, 0.8333, 0.2597], ["H", 0.0, 0.3333, 0.2597], ["O", 0.6634, 0.0683, 0.9005], ["La", 0.4622, 0.7639, 0.6827], ["O", 0.3582, 0.5221, 0.9151], ["O", 0.3951, 0.8211, 0.7895], ["O", 0.331, 0.1493, 0.645], ["O", 0.711, 0.807, 0.8993], ["O", 0.886, 0.7616, 0.8424], ["Be", 0.1912, 0.7274, 0.711], ["O", 0.5323, 0.9907, 0.6402], ["O", 0.5027, 0.3227, 0.9179], ["O", 0.5012, 0.5034, 0.6436], ["O", 0.0295, 0.0708, 0.8904], ["O", 0.6328, 0.6744, 0.796], ["O", 0.4745, 0.841, 0.8563], ["La", 0.9346, 0.3412, 0.6739], ["La", 0.7024, 0.1108, 0.7909], ["La", 0.7463, 0.2805, 0.9281], ["La", 0.5144, 0.8247, 0.9232], ["La", 0.4735, 0.0513, 0.8677], ["O", 0.687, 0.0286, 0.6869], ["O", 0.1864, 0.3569, 0.9626], ["O", 0.3416, 0.3806, 0.773], ["Be", 0.0031, 0.4516, 0.7954], ["O", 0.984, 0.9787, 0.6414], ["O", 0.1916, 0.0224, 0.7912], ["Be", 0.9226, 0.623, 0.942], ["O", 0.8306, 0.169, 0.9636], ["La", 0.9287, 0.898, 0.7992], ["O", 0.8143, 0.4272, 0.7041], ["O", 0.4799, 0.4791, 0.9644], ["La", 0.644, 0.5747, 0.9183], ["O", 0.8379, 0.7464, 0.7563], ["O", 0.1376, 0.2896, 0.8461], ["O", 0.6166, 0.5108, 0.8607], ["La", 0.2927, 0.3342, 0.6781], ["Be", 0.22, 0.4173, 0.8261], ["O", 0.0775, 0.7719, 0.7218], ["O", 0.5716, 0.8091, 0.7329], ["La", 0.0934, 0.2801, 0.7594], ["O", 0.368, 0.1914, 0.8387], ["Be", 0.2648, 0.0485, 0.8219], ["O", 0.0894, 0.3539, 0.7118], ["O", 0.0686, 0.6229, 0.8686], ["O", 0.2119, 0.1334, 0.7143], ["La", 0.6306, 0.7519, 0.8482], ["La", 0.4461, 0.2773, 0.7447], ["O", 0.2833, 0.0609, 0.8958], ["La", 0.254, 0.7019, 0.832], ["La", 0.708, 0.5339, 0.676], ["O", 0.6571, 0.4682, 0.7686], ["Be", 0.8345, 0.8385, 0.6519], ["O", 0.205, 0.6327, 0.7396], ["O", 0.3418, 0.8937, 0.7025], ["O", 0.3632, 0.5438, 0.709], ["O", 0.9606, 0.3215, 0.9033], ["La", 0.5176, 0.1311, 0.6781], ["O", 0.5136, 0.1171, 0.762], ["O", 0.0145, 0.5225, 0.6387], ["Be", 0.203, 0.5276, 0.712], ["O", 0.3371, 0.6467, 0.9631], ["La", 0.2897, 0.9073, 0.7589], ["O", 0.9802, 0.515, 0.9617], ["O", 0.1674, 0.8074, 0.6417], ["La", 0.8392, 0.5136, 0.8496], ["La", 0.131, 0.5634, 0.915], ["O", 0.8308, 0.5235, 0.9122], ["O", 0.0284, 0.9976, 0.9648], ["O", 0.3476, 0.1884, 0.9666], ["La", 0.8993, 0.1713, 0.8622], ["O", 0.6777, 0.3307, 0.643], ["Be", 0.3344, 0.4912, 0.9497], ["O", 0.7278, 0.2398, 0.836], ["O", 0.6872, 0.8529, 0.6412], ["O", 0.9806, 0.5772, 0.8036], ["O", 0.902, 0.3333, 0.7733], ["O", 0.491, 0.9916, 0.9629], ["La", 0.9084, 0.5549, 0.7476], ["O", 0.6763, 0.8377, 0.9629], ["La", 0.1136, 0.9266, 0.6817], ["La", 0.4971, 0.4117, 0.8157], ["O", 0.1477, 0.458, 0.8012], ["O", 0.8255, 0.1514, 0.6386], ["O", 0.6352, 0.3387, 0.9668], ["O", 0.8235, 0.6566, 0.9631], ["O", 0.8898, 0.0592, 0.7667], ["La", 0.267, 0.9623, 0.942], ["O", 0.0573, 0.756, 0.928], ["O", 0.3777, 0.5379, 0.832], ["O", 0.2425, 0.9144, 0.84], ["O", 0.1678, 0.6155, 0.6859], ["O", 0.1428, 0.3309, 0.6417], ["La", 0.4154, 0.6397, 0.7648], ["O", 0.3162, 0.6667, 0.6394], ["O", 0.8414, 0.8081, 0.6862], ["O", 0.5073, 0.3341, 0.6967], ["Be", 0.6977, 0.0119, 0.6524], ["La", 0.8867, 0.0242, 0.9315], ["La", 0.2836, 0.2734, 0.8861], ["O", 0.3213, 0.829, 0.9075], ["Be", 0.1657, 0.6546, 0.6516], ["O", 0.7893, 0.9863, 0.8251], ["La", 0.7989, 0.9286, 0.723], ["Be", 0.4846, 0.3182, 0.9521], ["O", 0.8325, 0.6932, 0.6382], ["La", 0.0649, 0.8564, 0.8793], ["Be", 0.7032, 0.6295, 0.7722]]}, "structure_after_r2scan": {"lattice_angstrom": [[9.228, 5.328, 0.0], [-9.228, 5.328, 0.0], [0.0, 0.0, 45.323]], "sites_fractional": [["Si", 0.0007, 0.5005, 0.6025], ["Si", 0.1679, 0.8257, 0.6045], ["Si", 0.0015, 0.9979, 0.605], ["Si", 0.1636, 0.3317, 0.6057], ["Si", 0.332, 0.6629, 0.6032], ["Si", 0.3341, 0.1616, 0.6078], ["Si", 0.5003, 0.4982, 0.6071], ["Si", 0.6697, 0.8339, 0.6042], ["Si", 0.5057, 0.9975, 0.605], ["Si", 0.6691, 0.332, 0.6066], ["Si", 0.8354, 0.6701, 0.603], ["Si", 0.8349, 0.1647, 0.602], ["C", 0.1677, 0.6641, 0.5888], ["C", 0.3358, 0.9969, 0.5927], ["C", 0.1689, 0.1655, 0.5925], ["C", 0.3339, 0.4966, 0.5915], ["C", 0.5016, 0.8307, 0.5909], ["C", 0.5003, 0.3305, 0.5931], ["C", 0.665, 0.6652, 0.591], ["C", 0.8358, 0.9978, 0.5897], ["C", 0.6672, 0.1665, 0.5905], ["C", 0.8323, 0.4998, 0.5911], ["C", 0.0049, 0.8337, 0.5903], ["C", 0.0001, 0.3328, 0.59], ["Si", 0.1667, 0.6664, 0.5483], ["Si", 0.3339, 0.9998, 0.55], ["Si", 0.1674, 0.1665, 0.5501], ["Si", 0.3335, 0.4989, 0.5497], ["Si", 0.5005, 0.8329, 0.5491], ["Si", 0.4997, 0.3326, 0.5504], ["Si", 0.6654, 0.6661, 0.5493], ["Si", 0.8338, 0.9992, 0.5487], ["Si", 0.6661, 0.1669, 0.5491], ["Si", 0.8324, 0.4995, 0.5492], ["Si", 0.0013, 0.8337, 0.549], ["Si", 0.0004, 0.3334, 0.5488], ["C", 0.1667, 0.5, 0.5353], ["C", 0.3333, 0.8333, 0.5353], ["C", 0.1667, 1.0, 0.5353], ["C", 0.3333, 0.3333, 0.5353], ["C", 0.5, 0.6667, 0.5353], ["C", 0.5, 0.1667, 0.5353], ["C", 0.6667, 0.5, 0.5353], ["C", 0.8333, 0.8333, 0.5353], ["C", 0.6667, 1.0, 0.5353], ["C", 0.8333, 0.3333, 0.5353], ["C", 0.0, 0.6667, 0.5353], ["C", 0.0, 0.1667, 0.5353], ["Si", 0.1667, 0.5, 0.4935], ["Si", 0.3333, 0.8333, 0.4935], ["Si", 0.1667, 1.0, 0.4935], ["Si", 0.3333, 0.3333, 0.4935], ["Si", 0.5, 0.6667, 0.4935], ["Si", 0.5, 0.1667, 0.4935], ["Si", 0.6667, 0.5, 0.4935], ["Si", 0.8333, 0.8333, 0.4935], ["Si", 0.6667, 1.0, 0.4935], ["Si", 0.8333, 0.3333, 0.4935], ["Si", 0.0, 0.6667, 0.4935], ["Si", 0.0, 0.1667, 0.4935], ["C", 0.1667, 0.6667, 0.4796], ["C", 0.3333, 0.0, 0.4796], ["C", 0.1667, 0.1667, 0.4796], ["C", 0.3333, 0.5, 0.4796], ["C", 0.5, 0.8333, 0.4796], ["C", 0.5, 0.3333, 0.4796], ["C", 0.6667, 0.6667, 0.4796], ["C", 0.8333, 0.0, 0.4796], ["C", 0.6667, 0.1667, 0.4796], ["C", 0.8333, 0.5, 0.4796], ["C", 0.0, 0.8333, 0.4796], ["C", 0.0, 0.3333, 0.4796], ["Si", 0.1667, 0.6667, 0.438], ["Si", 0.3333, 0.0, 0.438], ["Si", 0.1667, 0.1667, 0.438], ["Si", 0.3333, 0.5, 0.438], ["Si", 0.5, 0.8333, 0.438], ["Si", 0.5, 0.3333, 0.438], ["Si", 0.6667, 0.6667, 0.438], ["Si", 0.8333, 0.0, 0.438], ["Si", 0.6667, 0.1667, 0.438], ["Si", 0.8333, 0.5, 0.438], ["Si", 0.0, 0.8333, 0.438], ["Si", 0.0, 0.3333, 0.438], ["C", 1.0, 0.5, 0.4242], ["C", 0.1667, 0.8333, 0.4242], ["C", 0.0, 0.0, 0.4242], ["C", 0.1667, 0.3333, 0.4242], ["C", 0.3333, 0.6667, 0.4242], ["C", 0.3333, 0.1667, 0.4242], ["C", 0.5, 0.5, 0.4242], ["C", 0.6667, 0.8333, 0.4242], ["C", 0.5, 1.0, 0.4242], ["C", 0.6667, 0.3333, 0.4242], ["C", 0.8333, 0.6667, 0.4242], ["C", 0.8333, 0.1667, 0.4242], ["Si", 1.0, 0.5, 0.3824], ["Si", 0.1667, 0.8333, 0.3824], ["Si", 0.0, 0.0, 0.3824], ["Si", 0.1667, 0.3333, 0.3824], ["Si", 0.3333, 0.6667, 0.3824], ["Si", 0.3333, 0.1667, 0.3824], ["Si", 0.5, 0.5, 0.3824], ["Si", 0.6667, 0.8333, 0.3824], ["Si", 0.5, 1.0, 0.3824], ["Si", 0.6667, 0.3333, 0.3824], ["Si", 0.8333, 0.6667, 0.3824], ["Si", 0.8333, 0.1667, 0.3824], ["C", 0.1667, 0.6667, 0.3685], ["C", 0.3333, 0.0, 0.3685], ["C", 0.1667, 0.1667, 0.3685], ["C", 0.3333, 0.5, 0.3685], ["C", 0.5, 0.8333, 0.3685], ["C", 0.5, 0.3333, 0.3685], ["C", 0.6667, 0.6667, 0.3685], ["C", 0.8333, 0.0, 0.3685], ["C", 0.6667, 0.1667, 0.3685], ["C", 0.8333, 0.5, 0.3685], ["C", 0.0, 0.8333, 0.3685], ["C", 0.0, 0.3333, 0.3685], ["H", 0.1667, 0.6667, 0.3449], ["H", 0.3333, 0.0, 0.3449], ["H", 0.1667, 0.1667, 0.3449], ["H", 0.3333, 0.5, 0.3449], ["H", 0.5, 0.8333, 0.3449], ["H", 0.5, 0.3333, 0.3449], ["H", 0.6667, 0.6667, 0.3449], ["H", 0.8333, 0.0, 0.3449], ["H", 0.6667, 0.1667, 0.3449], ["H", 0.8333, 0.5, 0.3449], ["H", 0.0, 0.8333, 0.3449], ["H", 0.0, 0.3333, 0.3449], ["Si", 0.992, 0.5006, 0.9971], ["Si", 0.1631, 0.8325, 0.0085], ["Si", 0.0049, 0.0047, 0.9988], ["Si", 0.1687, 0.3392, 0.9976], ["Si", 0.3359, 0.6674, 0.9999], ["Si", 0.3333, 0.1767, 0.0017], ["Si", 0.4978, 0.5012, 0.001], ["Si", 0.6689, 0.8357, 0.9989], ["Si", 0.5005, 0.9997, 0.999], ["Si", 0.6609, 0.3349, 0.0017], ["Si", 0.8271, 0.6636, 0.9987], ["Si", 0.8323, 0.1692, 0.999], ["C", 0.1649, 0.6653, 0.0126], ["C", 0.332, 0.0027, 0.0132], ["C", 0.1655, 0.1714, 0.0138], ["C", 0.3324, 0.5019, 0.0145], ["C", 0.5006, 0.835, 0.0135], ["C", 0.4984, 0.3368, 0.0161], ["C", 0.6657, 0.6682, 0.0135], ["C", 0.8358, 0.0028, 0.0129], ["C", 0.6644, 0.1673, 0.0135], ["C", 0.831, 0.5009, 0.0139], ["C", 0.9959, 0.8326, 0.0135], ["C", 0.0001, 0.3377, 0.0119], ["Si", 0.166, 0.6651, 0.0559], ["Si", 0.3338, 0.001, 0.0562], ["Si", 0.166, 0.1685, 0.0553], ["Si", 0.3334, 0.5, 0.0555], ["Si", 0.501, 0.8335, 0.0551], ["Si", 0.4996, 0.3346, 0.0565], ["Si", 0.6661, 0.6664, 0.0552], ["Si", 0.8341, 0.001, 0.0548], ["Si", 0.6667, 0.1663, 0.0552], ["Si", 0.8327, 0.4996, 0.0553], ["Si", 0.9982, 0.833, 0.0561], ["Si", 0.9999, 0.3341, 0.0543], ["C", 0.1667, 0.5, 0.0693], ["C", 0.3333, 0.8333, 0.0693], ["C", 0.1667, 1.0, 0.0693], ["C", 0.3333, 0.3333, 0.0693], ["C", 0.5, 0.6667, 0.0693], ["C", 0.5, 0.1667, 0.0693], ["C", 0.6667, 0.5, 0.0693], ["C", 0.8333, 0.8333, 0.0693], ["C", 0.6667, 1.0, 0.0693], ["C", 0.8333, 0.3333, 0.0693], ["C", 0.0, 0.6667, 0.0693], ["C", 0.0, 0.1667, 0.0693], ["Si", 0.1667, 0.5, 0.1111], ["Si", 0.3333, 0.8333, 0.1111], ["Si", 0.1667, 1.0, 0.1111], ["Si", 0.3333, 0.3333, 0.1111], ["Si", 0.5, 0.6667, 0.1111], ["Si", 0.5, 0.1667, 0.1111], ["Si", 0.6667, 0.5, 0.1111], ["Si", 0.8333, 0.8333, 0.1111], ["Si", 0.6667, 1.0, 0.1111], ["Si", 0.8333, 0.3333, 0.1111], ["Si", 0.0, 0.6667, 0.1111], ["Si", 0.0, 0.1667, 0.1111], ["C", 0.1667, 0.6667, 0.125], ["C", 0.3333, 0.0, 0.125], ["C", 0.1667, 0.1667, 0.125], ["C", 0.3333, 0.5, 0.125], ["C", 0.5, 0.8333, 0.125], ["C", 0.5, 0.3333, 0.125], ["C", 0.6667, 0.6667, 0.125], ["C", 0.8333, 0.0, 0.125], ["C", 0.6667, 0.1667, 0.125], ["C", 0.8333, 0.5, 0.125], ["C", 0.0, 0.8333, 0.125], ["C", 0.0, 0.3333, 0.125], ["Si", 0.1667, 0.6667, 0.1667], ["Si", 0.3333, 0.0, 0.1667], ["Si", 0.1667, 0.1667, 0.1667], ["Si", 0.3333, 0.5, 0.1667], ["Si", 0.5, 0.8333, 0.1667], ["Si", 0.5, 0.3333, 0.1667], ["Si", 0.6667, 0.6667, 0.1667], ["Si", 0.8333, 0.0, 0.1667], ["Si", 0.6667, 0.1667, 0.1667], ["Si", 0.8333, 0.5, 0.1667], ["Si", 0.0, 0.8333, 0.1667], ["Si", 0.0, 0.3333, 0.1667], ["C", 1.0, 0.5, 0.1804], ["C", 0.1667, 0.8333, 0.1804], ["C", 0.0, 0.0, 0.1804], ["C", 0.1667, 0.3333, 0.1804], ["C", 0.3333, 0.6667, 0.1804], ["C", 0.3333, 0.1667, 0.1804], ["C", 0.5, 0.5, 0.1804], ["C", 0.6667, 0.8333, 0.1804], ["C", 0.5, 1.0, 0.1804], ["C", 0.6667, 0.3333, 0.1804], ["C", 0.8333, 0.6667, 0.1804], ["C", 0.8333, 0.1667, 0.1804], ["Si", 1.0, 0.5, 0.2222], ["Si", 0.1667, 0.8333, 0.2222], ["Si", 0.0, 0.0, 0.2222], ["Si", 0.1667, 0.3333, 0.2222], ["Si", 0.3333, 0.6667, 0.2222], ["Si", 0.3333, 0.1667, 0.2222], ["Si", 0.5, 0.5, 0.2222], ["Si", 0.6667, 0.8333, 0.2222], ["Si", 0.5, 1.0, 0.2222], ["Si", 0.6667, 0.3333, 0.2222], ["Si", 0.8333, 0.6667, 0.2222], ["Si", 0.8333, 0.1667, 0.2222], ["C", 0.1667, 0.6667, 0.2361], ["C", 0.3333, 0.0, 0.2361], ["C", 0.1667, 0.1667, 0.2361], ["C", 0.3333, 0.5, 0.2361], ["C", 0.5, 0.8333, 0.2361], ["C", 0.5, 0.3333, 0.2361], ["C", 0.6667, 0.6667, 0.2361], ["C", 0.8333, 0.0, 0.2361], ["C", 0.6667, 0.1667, 0.2361], ["C", 0.8333, 0.5, 0.2361], ["C", 0.0, 0.8333, 0.2361], ["C", 0.0, 0.3333, 0.2361], ["H", 0.1667, 0.6667, 0.2597], ["H", 0.3333, 0.0, 0.2597], ["H", 0.1667, 0.1667, 0.2597], ["H", 0.3333, 0.5, 0.2597], ["H", 0.5, 0.8333, 0.2597], ["H", 0.5, 0.3333, 0.2597], ["H", 0.6667, 0.6667, 0.2597], ["H", 0.8333, 0.0, 0.2597], ["H", 0.6667, 0.1667, 0.2597], ["H", 0.8333, 0.5, 0.2597], ["H", 0.0, 0.8333, 0.2597], ["H", 0.0, 0.3333, 0.2597], ["O", 0.6602, 0.0796, 0.901], ["La", 0.4576, 0.7673, 0.6814], ["O", 0.3642, 0.5419, 0.9166], ["O", 0.3519, 0.8083, 0.7804], ["O", 0.3312, 0.1486, 0.6445], ["O", 0.7023, 0.8179, 0.8998], ["O", 0.879, 0.7842, 0.8416], ["Be", 0.1255, 0.6451, 0.7144], ["O", 0.5353, 0.9957, 0.6411], ["O", 0.5036, 0.3326, 0.9182], ["O", 0.5024, 0.4994, 0.6435], ["O", 0.0224, 0.0822, 0.8902], ["O", 0.6119, 0.6891, 0.7979], ["O", 0.4942, 0.9111, 0.8395], ["La", 0.9325, 0.3317, 0.6741], ["La", 0.677, 0.1089, 0.7919], ["La", 0.7584, 0.2941, 0.9272], ["La", 0.5121, 0.8345, 0.9256], ["La", 0.468, 0.0661, 0.8672], ["O", 0.7034, 0.0493, 0.6867], ["O", 0.1921, 0.3611, 0.9619], ["O", 0.3167, 0.3965, 0.7756], ["Be", 0.9302, 0.4105, 0.8071], ["O", 0.9869, 0.9786, 0.6412], ["O", 0.2124, 0.0525, 0.7851], ["Be", 0.9246, 0.6274, 0.9427], ["O", 0.827, 0.1713, 0.9632], ["La", 0.9497, 0.9282, 0.7984], ["O", 0.8266, 0.4326, 0.7048], ["O", 0.4822, 0.4845, 0.9645], ["La", 0.6448, 0.5867, 0.9177], ["O", 0.8409, 0.7528, 0.7631], ["O", 0.2175, 0.3192, 0.8502], ["O", 0.604, 0.535, 0.8624], ["La", 0.3, 0.3255, 0.6772], ["Be", 0.2154, 0.4411, 0.8323], ["O", 0.0685, 0.7459, 0.7217], ["O", 0.58, 0.809, 0.7294], ["La", 0.0717, 0.3111, 0.762], ["O", 0.4384, 0.1959, 0.8252], ["Be", 0.2914, 0.0675, 0.8148], ["O", 0.0933, 0.3201, 0.7088], ["O", 0.0662, 0.6487, 0.8674], ["O", 0.2509, 0.1048, 0.7114], ["La", 0.6288, 0.7874, 0.8465], ["La", 0.4354, 0.2864, 0.7493], ["O", 0.2778, 0.0764, 0.8963], ["La", 0.2319, 0.723, 0.8251], ["La", 0.7151, 0.5358, 0.6766], ["O", 0.6385, 0.4797, 0.7739], ["Be", 0.8365, 0.8407, 0.6525], ["O", 0.1538, 0.5594, 0.7395], ["O", 0.3614, 0.9084, 0.6985], ["O", 0.3637, 0.5412, 0.7085], ["O", 0.9785, 0.3362, 0.9022], ["La", 0.5231, 0.1416, 0.682], ["O", 0.5242, 0.1287, 0.7548], ["O", 0.0124, 0.5146, 0.6385], ["Be", 0.2001, 0.4965, 0.7101], ["O", 0.3353, 0.6532, 0.964], ["La", 0.2856, 0.9266, 0.748], ["O", 0.9777, 0.5141, 0.9612], ["O", 0.1659, 0.7973, 0.6406], ["La", 0.829, 0.5373, 0.8492], ["La", 0.1305, 0.5849, 0.9118], ["O", 0.8379, 0.5374, 0.9119], ["O", 0.0249, 0.0039, 0.9634], ["O", 0.3487, 0.1936, 0.966], ["La", 0.9398, 0.2154, 0.8566], ["O", 0.6794, 0.3338, 0.6432], ["Be", 0.3364, 0.5075, 0.951], ["O", 0.7966, 0.3054, 0.8315], ["O", 0.6892, 0.856, 0.6416], ["O", 0.9651, 0.5774, 0.8053], ["O", 0.8691, 0.3309, 0.7754], ["O", 0.4844, 0.9899, 0.9632], ["La", 0.8804, 0.5427, 0.7533], ["O", 0.6743, 0.8372, 0.9632], ["La", 0.1179, 0.9121, 0.679], ["La", 0.4591, 0.4236, 0.8209], ["O", 0.0748, 0.4047, 0.8164], ["O", 0.8283, 0.1526, 0.6377], ["O", 0.6368, 0.3382, 0.9664], ["O", 0.8236, 0.6595, 0.9631], ["O", 0.8848, 0.0714, 0.7661], ["La", 0.2701, 0.9727, 0.9402], ["O", 0.0683, 0.7614, 0.9311], ["O", 0.3542, 0.5883, 0.8314], ["O", 0.2196, 0.94, 0.8376], ["O", 0.1621, 0.5963, 0.6857], ["O", 0.1486, 0.3296, 0.6415], ["La", 0.4191, 0.6503, 0.7618], ["O", 0.3139, 0.6614, 0.639], ["O", 0.8469, 0.8136, 0.6868], ["O", 0.5171, 0.3528, 0.7012], ["Be", 0.6975, 0.0188, 0.6523], ["La", 0.8744, 0.0276, 0.9295], ["La", 0.2658, 0.2899, 0.8994], ["O", 0.333, 0.8469, 0.9031], ["Be", 0.1628, 0.6424, 0.6512], ["O", 0.8085, 0.0165, 0.8262], ["La", 0.8074, 0.9505, 0.7209], ["Be", 0.4909, 0.3269, 0.9526], ["O", 0.8352, 0.6958, 0.6385], ["La", 0.0607, 0.8776, 0.8772], ["Be", 0.6972, 0.6441, 0.7779]]}, "definitions": "The barrier for holes is the channel's valence edge less the insulator's, and that for electrons is the insulator's conduction edge less the channel's. By our own rule, the glass's valence edge passes over one filled level for every 20 anions, which in oxides usually puts it 0.2 to 0.7 eV under the highest, and with nitrogen can put it further. Its conduction edge passes over up to as many empty levels that are spread over fewer than ten atoms.", "run_times": ["r²SCAN and HSE06 on the channel's crystal (8 atoms): 8 s on 16 vCPUs (Intel Xeon).", "melt, quench and vibrations of the glass with PET-MAD, 6 runs (101 atoms): 2,463 to 2,629 s each on 4 vCPUs (AMD EPYC).", "r²SCAN relaxation of the glass in the DFT code, 6 runs (101 atoms): 337 to 591 s each on 16 vCPUs (AMD EPYC, Intel Xeon).", "levels of the glass in the DFT code, once with HSE06 and twice with dielectric-dependent PBE0, 6 runs (101 atoms): 236 to 787 s each on 16 vCPUs (AMD EPYC, Intel Xeon).", "melt and quench of the insulator on the channel with PET-MAD, 10 runs (274 atoms): 826 to 1,946 s each on 16 vCPUs (AMD EPYC, Intel Xeon).", "r²SCAN relaxation of the stack in the DFT code, 10 runs (370 atoms): 207 to 620 s each on 16 vCPUs (AMD EPYC, Intel Xeon)."]}